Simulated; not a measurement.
{"material": "TiAl(101) on Al-ended Ti₂AlC(0001) (211 MAX structure)", "family": "metal films on conducting carbides and nitrides", "design": {"metal": "TiAl(101)", "substrate": "Ti2AlC(0001):Al"}, "interface": "TiAl(101) on Al-ended Ti₂AlC(0001) (211 MAX structure)", "metal_structure": "L1₀", "model": "A clean film on a clean face, at 0 K. It is strained to a common cell with at least six of its atoms to a layer, and never to a smaller one or a multiple of that, even where the two lattices match, so it usually meets the face at many different sites. The work of adhesion is the work to part them, or twice the metal's surface energy if that is less. The contact angle follows from it by the Young–Dupré equation.", "method": "r²SCAN+rVV10 with PAW at 450 eV, in the DFT code. The learned potential PET-MAD searched for the face's reconstruction and the film's placing, and DFT relaxed the lowest that it found, with the ceramic's lower half held and the film's outer layers rigid. There is no dipole correction. Each material's crystal and surface energy, and an insulator's band edges, were calculated once beforehand, and aren't among this design's timed runs.", "check_against_measurements": {"summary": "The work of adhesion was compared with published wetting, mostly read at second hand (Samsonov 1980, Xiao 1996, Nicholas 1998, Frage 2002, and others). Nearly all is of liquid drops, whose works were divided by 0.78, the median ratio of the liquids' measured tensions to the calculated surface energies. Only six pairs on these crystals were scored, too few for a verdict. Changes between Ag, Cu, Co and Ni on TiN were 0.89 J/m² off, against 1.68 for predicting none. The one change of substrate was 2.7 J/m² off, against a single doubtful angle for Co on ZrN, so the least change is supported only for a change of metal. On TiN and TiC, Ag, Cu, Co and Sn came out 0.5 to 1.2 J/m² too high. Pairs that reacted in the laboratory or were disputed were left out, though some are allowed here, such as Co on TiC. The angle was not scored, and the height is unchecked. Those six are all on the rock salt structure. Two that were found later, Cu on Mo₂C and Ag on Ti₂SnC, were missed by 0.1 and 0.2 J/m². The second was calculated to wet fully, so its value is just twice silver's surface energy. The other structures are unchecked, as are films of Sb, Bi and compounds.", "properties": {"work of adhesion": {"bar": "missed, with an error in a change of 1.30 J/m² where at most 0.45 was allowed, on 4 independent changes where 8 were needed", "least_change_taken_as_resolved": "1.5 J/m²"}}}, "warnings": ["This face's ending names its highest atoms, or an ionic crystal's highest cation, which needn't make up its whole outer plane.", "The film is perfectly ordered, and none of its elements is let gather at a face. Its contact angle is only formal."], "work_of_adhesion_J_per_m2": 3.05, "work_to_part_J_per_m2": 3.05, "work_to_part_before_sides_relax_J_per_m2": 3.28, "work_to_part_by_PET_MAD_J_per_m2": 2.78, "given_back_as_sides_relax_J_per_m2": {"film": 0.12, "ceramic": 0.11}, "contact_angle_degrees": 61, "metal_surface_energy_J_per_m2": 2.05, "ceramic_surface_energy_mean_of_both_faces_J_per_m2": 2.33, "first_layer_above_highest_ceramic_atom_angstrom": 2.35, "first_layer_to_nearest_ceramic_atom": {"Al–Al": {"least_angstrom": 2.58, "mean_angstrom": 2.64, "film_atoms": 6, "film_atoms_near_the_least": 6, "near_means_within_angstrom": 0.35}, "Al–Ti": {"least_angstrom": 4.71, "mean_angstrom": 4.86, "film_atoms": 6, "film_atoms_near_the_least": 6, "near_means_within_angstrom": 0.35}, "Al–C": {"least_angstrom": 5.79, "mean_angstrom": 5.94, "film_atoms": 6, "film_atoms_near_the_least": 6, "near_means_within_angstrom": 0.35}, "Ti–Al": {"least_angstrom": 2.71, "mean_angstrom": 2.77, "film_atoms": 6, "film_atoms_near_the_least": 6, "near_means_within_angstrom": 0.35}, "Ti–Ti": {"least_angstrom": 4.61, "mean_angstrom": 4.68, "film_atoms": 6, "film_atoms_near_the_least": 6, "near_means_within_angstrom": 0.35}, "Ti–C": {"least_angstrom": 5.76, "mean_angstrom": 5.84, "film_atoms": 6, "film_atoms_near_the_least": 6, "near_means_within_angstrom": 0.35}}, "in_the_top_angstrom_of_a_cell_of_the_bare_face": "1 Al", "area_angstrom2": 80.5, "film_principal_strains": [0.0303, -0.0589], "angle_as_laid_between_film_shortest_in_plane_bond_and_face_shortest_repeat_degrees": 30.0, "k_mesh": [5, 2, 1], "crystals": ["Ti₂AlC is indexed in P63/mmc, with a = 3.049 Å, c = 13.687 Å, as DFT relaxed it. It started from the Materials Project's entry mp-12990, which PET-MAD relaxed first.", "TiAl is indexed in P4/mmm, with a = 2.806 Å, c = 4.057 Å, as DFT relaxed it. It started from the Materials Project's entry mp-1953, which PET-MAD relaxed first."], "structure_relaxed_by_PET_MAD": {"cell_angstrom": [[4.574, -2.641, 0.0], [7.624, 13.204, 0.0], [0.0, 0.0, 31.758]], "elements": ["Al", "Al", "Al", "Al", "Al", "Al", "Al", "Al", "Al", "Al", "Ti", "Ti", "Ti", "Ti", "Ti", "Ti", "Ti", "Ti", "Ti", "Ti", "C", "C", "C", "C", "C", "C", "C", "C", "C", "C", "Ti", "Ti", "Ti", "Ti", "Ti", "Ti", "Ti", "Ti", "Ti", "Ti", "Al", "Al", "Al", "Al", "Al", "Al", "Al", "Al", "Al", "Al", "Ti", "Ti", "Ti", "Ti", "Ti", "Ti", "Ti", "Ti", "Ti", "Ti", "C", "C", "C", "C", "C", "C", "C", "C", "C", "C", "Ti", "Ti", "Ti", "Ti", "Ti", "Ti", "Ti", "Ti", "Ti", "Ti", "Ti", "Ti", "Ti", "Ti", "Ti", "Ti", "Al", "Al", "Al", "Al", "Al", "Al", "Ti", "Ti", "Ti", "Ti", "Ti", "Ti", "Al", "Al", "Al", "Al", "Al", "Al", "Ti", "Ti", "Ti", "Ti", "Ti", "Ti", "Al", "Al", "Al", "Al", "Al", "Al", "Ti", "Ti", "Ti", "Ti", "Ti", "Ti", "Al", "Al", "Al", "Al", "Al", "Al"], "positions_angstrom": [[7.589, 6.285, 16.865], [5.829, 8.558, 16.95], [6.168, 3.874, 16.957], [4.426, 6.095, 16.876], [4.472, 0.861, 16.874], [2.988, 3.429, 16.91], [2.87, -1.934, 16.932], [1.589, 1.096, 16.942], [9.177, 8.862, 16.924], [7.603, 11.576, 16.88], [9.144, 7.04, 14.64], [7.612, 9.676, 14.656], [7.632, 4.413, 14.615], [6.084, 7.019, 14.613], [6.096, 1.767, 14.647], [4.566, 4.39, 14.639], [4.562, -0.896, 14.648], [3.054, 1.756, 14.618], [10.67, 9.669, 14.62], [1.528, -0.87, 14.648], [10.671, 7.913, 13.483], [9.136, 10.56, 13.49], [9.146, 5.28, 13.463], [7.615, 7.921, 13.488], [7.617, 2.638, 13.485], [6.092, 5.273, 13.464], [6.089, 0.002, 13.488], [4.575, 2.635, 13.478], [4.571, -2.646, 13.483], [3.048, -0.007, 13.481], [7.622, 6.164, 12.324], [6.096, 8.801, 12.33], [6.094, 3.515, 12.328], [4.567, 6.152, 12.323], [4.572, 0.873, 12.333], [3.043, 3.517, 12.334], [3.041, -1.767, 12.336], [1.519, 0.879, 12.336], [9.141, 8.8, 12.338], [7.622, 11.439, 12.336], [9.148, 7.042, 10.059], [7.624, 9.683, 10.059], [7.624, 4.401, 10.059], [6.099, 7.042, 10.059], [6.099, 1.761, 10.059], [4.574, 4.401, 10.059], [4.574, -0.88, 10.059], [3.049, 1.761, 10.059], [10.673, 9.683, 10.059], [1.525, -0.88, 10.059], [7.623, 6.161, 7.792], [6.098, 8.802, 7.792], [6.098, 3.52, 7.792], [4.574, 6.161, 7.792], [4.574, 0.88, 7.792], [3.049, 3.52, 7.792], [10.672, 11.443, 7.792], [1.524, 0.88, 7.792], [9.148, 8.802, 7.792], [7.623, 11.443, 7.792], [10.672, 7.922, 6.618], [9.148, 10.563, 6.618], [9.148, 5.281, 6.618], [7.623, 7.922, 6.618], [7.623, 2.641, 6.618], [6.098, 5.281, 6.618], [6.098, -0.0, 6.618], [4.574, 2.641, 6.618], [12.197, 10.563, 6.618], [3.049, -0.0, 6.618], [9.148, 7.042, 5.5], [7.623, 9.683, 5.5], [7.623, 4.401, 5.5], [6.098, 7.042, 5.5], [6.098, 1.761, 5.5], [4.574, 4.401, 5.5], [4.574, -0.88, 5.5], [3.049, 1.761, 5.5], [10.672, 9.683, 5.5], [9.148, 12.324, 5.5], [10.803, 9.283, 19.246], [8.257, 4.855, 19.174], [13.373, 13.636, 19.237], [13.12, 7.914, 19.233], [10.559, 3.572, 19.173], [15.618, 12.329, 19.249], [10.702, 6.428, 19.456], [8.15, 1.996, 19.253], [13.2, 10.734, 19.328], [8.382, 7.683, 19.245], [5.838, 3.279, 19.44], [10.961, 12.141, 19.358], [9.03, 6.175, 21.616], [6.5, 1.774, 21.624], [11.582, 10.585, 21.627], [11.326, 4.856, 21.621], [8.776, 0.46, 21.627], [13.87, 9.259, 21.618], [11.464, 7.745, 21.624], [8.911, 3.329, 21.568], [13.993, 12.123, 21.598], [9.164, 9.04, 21.588], [6.626, 4.656, 21.591], [11.715, 13.459, 21.609], [9.838, 7.571, 23.95], [7.297, 3.17, 23.95], [12.379, 11.973, 23.95], [12.125, 6.251, 23.95], [9.584, 1.849, 23.95], [14.666, 10.652, 23.95], [12.252, 9.112, 23.95], [9.711, 4.71, 23.95], [14.793, 13.513, 23.95], [9.965, 10.432, 23.95], [7.424, 6.031, 23.95], [12.506, 14.834, 23.95], [10.66, 8.996, 26.258], [8.119, 4.594, 26.258], [13.202, 13.397, 26.258], [12.948, 7.675, 26.258], [10.406, 3.274, 26.258], [15.489, 12.077, 26.258], [10.533, 6.135, 26.258], [7.992, 1.733, 26.258], [13.075, 10.536, 26.258], [8.246, 7.455, 26.258], [5.705, 3.054, 26.258], [10.788, 11.857, 26.258]]}, "structure_relaxed_by_DFT": {"cell_angstrom": [[4.574, -2.641, 0.0], [7.624, 13.204, 0.0], [0.0, 0.0, 31.758]], "elements": ["Al", "Al", "Al", "Al", "Al", "Al", "Al", "Al", "Al", "Al", "Ti", "Ti", "Ti", "Ti", "Ti", "Ti", "Ti", "Ti", "Ti", "Ti", "C", "C", "C", "C", "C", "C", "C", "C", "C", "C", "Ti", "Ti", "Ti", "Ti", "Ti", "Ti", "Ti", "Ti", "Ti", "Ti", "Al", "Al", "Al", "Al", "Al", "Al", "Al", "Al", "Al", "Al", "Ti", "Ti", "Ti", "Ti", "Ti", "Ti", "Ti", "Ti", "Ti", "Ti", "C", "C", "C", "C", "C", "C", "C", "C", "C", "C", "Ti", "Ti", "Ti", "Ti", "Ti", "Ti", "Ti", "Ti", "Ti", "Ti", "Ti", "Ti", "Ti", "Ti", "Ti", "Ti", "Al", "Al", "Al", "Al", "Al", "Al", "Ti", "Ti", "Ti", "Ti", "Ti", "Ti", "Al", "Al", "Al", "Al", "Al", "Al", "Ti", "Ti", "Ti", "Ti", "Ti", "Ti", "Al", "Al", "Al", "Al", "Al", "Al", "Ti", "Ti", "Ti", "Ti", "Ti", "Ti", "Al", "Al", "Al", "Al", "Al", "Al"], "positions_angstrom": [[7.583, 6.266, 16.852], [5.816, 8.539, 16.922], [6.175, 3.842, 16.927], [4.444, 6.072, 16.862], [4.48, 0.865, 16.866], [3.065, 3.395, 16.893], [2.86, -1.973, 16.914], [1.606, 1.069, 16.919], [9.251, 8.77, 16.904], [7.602, 11.577, 16.869], [9.145, 7.031, 14.634], [7.622, 9.672, 14.666], [7.646, 4.407, 14.622], [6.09, 7.006, 14.613], [6.102, 1.758, 14.648], [4.571, 4.381, 14.635], [4.567, -0.897, 14.643], [3.064, 1.747, 14.608], [10.678, 9.657, 14.609], [1.528, -0.874, 14.64], [10.68, 7.905, 13.486], [9.142, 10.552, 13.496], [9.154, 5.272, 13.463], [7.622, 7.916, 13.493], [7.624, 2.631, 13.488], [6.102, 5.264, 13.469], [6.098, -0.005, 13.492], [4.583, 2.627, 13.477], [4.577, -2.653, 13.484], [3.055, -0.012, 13.481], [7.626, 6.158, 12.327], [6.104, 8.796, 12.338], [6.102, 3.508, 12.335], [4.573, 6.147, 12.326], [4.581, 0.867, 12.334], [3.048, 3.514, 12.336], [3.046, -1.771, 12.34], [1.523, 0.874, 12.338], [9.145, 8.794, 12.341], [7.63, 11.431, 12.338], [9.148, 7.042, 10.059], [7.624, 9.683, 10.059], [7.624, 4.401, 10.059], [6.099, 7.042, 10.059], [6.099, 1.761, 10.059], [4.574, 4.401, 10.059], [4.574, -0.88, 10.059], [3.049, 1.761, 10.059], [10.673, 9.683, 10.059], [1.525, -0.88, 10.059], [7.623, 6.161, 7.792], [6.098, 8.802, 7.792], [6.098, 3.52, 7.792], [4.574, 6.161, 7.792], [4.574, 0.88, 7.792], [3.049, 3.52, 7.792], [10.672, 11.443, 7.792], [1.524, 0.88, 7.792], [9.148, 8.802, 7.792], [7.623, 11.443, 7.792], [10.672, 7.922, 6.618], [9.148, 10.563, 6.618], [9.148, 5.281, 6.618], [7.623, 7.922, 6.618], [7.623, 2.641, 6.618], [6.098, 5.281, 6.618], [6.098, -0.0, 6.618], [4.574, 2.641, 6.618], [12.197, 10.563, 6.618], [3.049, -0.0, 6.618], [9.148, 7.042, 5.5], [7.623, 9.683, 5.5], [7.623, 4.401, 5.5], [6.098, 7.042, 5.5], [6.098, 1.761, 5.5], [4.574, 4.401, 5.5], [4.574, -0.88, 5.5], [3.049, 1.761, 5.5], [10.672, 9.683, 5.5], [9.148, 12.324, 5.5], [10.782, 9.291, 19.26], [8.201, 4.83, 19.178], [13.346, 13.636, 19.239], [13.081, 7.89, 19.221], [10.53, 3.598, 19.185], [15.575, 12.313, 19.262], [10.674, 6.425, 19.428], [8.111, 1.994, 19.241], [13.166, 10.734, 19.299], [8.353, 7.676, 19.233], [5.799, 3.286, 19.418], [10.93, 12.139, 19.326], [9.029, 6.198, 21.59], [6.49, 1.802, 21.609], [11.574, 10.609, 21.619], [11.32, 4.874, 21.619], [8.767, 0.484, 21.614], [13.865, 9.286, 21.586], [11.458, 7.76, 21.601], [8.903, 3.348, 21.554], [13.987, 12.143, 21.584], [9.16, 9.061, 21.574], [6.62, 4.675, 21.576], [11.706, 13.475, 21.591], [9.843, 7.596, 23.92], [7.302, 3.195, 23.92], [12.384, 11.998, 23.92], [12.13, 6.276, 23.92], [9.589, 1.875, 23.92], [14.671, 10.678, 23.92], [12.257, 9.137, 23.92], [9.716, 4.736, 23.92], [14.798, 13.538, 23.92], [9.97, 10.457, 23.92], [7.429, 6.056, 23.92], [12.511, 14.859, 23.92], [10.665, 9.021, 26.228], [8.124, 4.619, 26.228], [13.206, 13.422, 26.228], [12.952, 7.7, 26.228], [10.411, 3.299, 26.228], [15.493, 12.102, 26.228], [10.538, 6.16, 26.228], [7.997, 1.758, 26.228], [13.079, 10.561, 26.228], [8.251, 7.48, 26.228], [5.71, 3.079, 26.228], [10.792, 11.882, 26.228]]}, "run_times": ["search of a film's placings with PET-MAD (128 atoms): 54 s on 16 vCPUs (Intel Xeon).", "r²SCAN+rVV10 relaxation of a slab, 5 runs (48 to 128 atoms): 75 to 424 s each on 16 vCPUs (AMD EPYC, Intel Xeon)."]}